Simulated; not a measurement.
{"formula": "LuVO4", "space_group": "I4_1/a", "property": "Raman spectrum", "method": {"name": "harmonic modes at Γ, from force constants, Born charges and Raman tensors by perturbation theory in r²SCAN, with Placzek's formula for a powder's areas at 532 nm and 300 K, off resonance", "program": "The DFT code, with our own scripts for the modes, their symmetries and their areas", "known_error": "In our tests on 40 insulators, half of 110 measured Raman lines were met within 1.4%, and nine in ten within 7%; the line of largest area was the one that is measured strongest in 8 of 10 crystals (whose spectra we took from memory), and no efficiency was set against a measured one."}, "notes": ["Strongest means of largest area. Widths aren't calculated, and a narrow line may stand taller.", "Only a few kinds of bond are examined in naming a mode's motion, so it may also stretch others.", "The remaining notes are on the crystal's structure and ground state.", "A real form can lie above another if it is made at high pressure or temperature. DFT can also misrank two forms, as r²SCAN puts rutile above anatase, and hcp Co above bcc.", "In our tests on thirteen oxides of pentavalent V, the gap in r²SCAN was from 13% narrower than the measured one to 30% wider, and more often wider."], "caution": "Some of these results are doubtful; see the notes after them.", "structure": {"origin_choice": 2, "cell": {"a": 4.97, "c": 10.992}, "sites": [["Lu", "4a", 0, 0.25, 0.125], ["V", "4b", 0, 0.25, 0.625], ["O", "16f", 0.1502, 0.006, 0.2938]], "relaxed_in": "r²SCAN", "starting_structure": "a calculated one from the Materials Project"}, "values": {"lines_allowed_by_symmetry": 13, "strongest_line_cm-1": 843, "strongest_line_percent_of_area": 44, "strongest_line_efficiency_1e-9_per_cm_per_sr": 950, "total_efficiency_1e-9_per_cm_per_sr": 2100, "lines": [{"frequency_cm-1": 114, "symmetry": "Eg", "area_percent_of_strongest": 1, "kinetic_energy_and_motion": "Lu 96%"}, {"frequency_cm-1": 134, "symmetry": "Bg", "area_percent_of_strongest": 3, "kinetic_energy_and_motion": "Lu 92%"}, {"frequency_cm-1": 190, "symmetry": "Bg", "area_percent_of_strongest": 11, "kinetic_energy_and_motion": "V 55%, O 38%; shifts VO₄ groups"}, {"frequency_cm-1": 214, "symmetry": "Eg", "area_percent_of_strongest": 6, "kinetic_energy_and_motion": "O 58%, V 40%; shifts VO₄ groups"}, {"frequency_cm-1": 258, "symmetry": "Ag", "area_percent_of_strongest": 10, "kinetic_energy_and_motion": "O 100%; turns VO₄ groups"}, {"frequency_cm-1": 336, "symmetry": "Eg", "area_percent_of_strongest": 6, "kinetic_energy_and_motion": "O 78%, V 21%; turns VO₄ groups"}, {"frequency_cm-1": 350, "symmetry": "Ag", "area_percent_of_strongest": 37, "kinetic_energy_and_motion": "O 100%; bends VO₄ groups"}, {"frequency_cm-1": 376, "symmetry": "Bg", "area_percent_of_strongest": 32, "kinetic_energy_and_motion": "O 95%; bends VO₄ groups"}, {"frequency_cm-1": 437, "symmetry": "Bg", "area_percent_of_strongest": 3, "kinetic_energy_and_motion": "O 97%; bends VO₄ groups"}, {"frequency_cm-1": 449, "symmetry": "Eg", "area_percent_of_strongest": 7, "kinetic_energy_and_motion": "O 93%; bends VO₄ groups"}, {"frequency_cm-1": 764, "symmetry": "Eg", "area_percent_of_strongest": 3, "kinetic_energy_and_motion": "O 69%, V 30%; stretches V–O antisymmetrically"}, {"frequency_cm-1": 819, "symmetry": "Bg", "area_percent_of_strongest": 8, "kinetic_energy_and_motion": "O 68%, V 31%; stretches V–O antisymmetrically"}, {"frequency_cm-1": 843, "symmetry": "Ag", "area_percent_of_strongest": 100, "kinetic_energy_and_motion": "O 100%; stretches V–O symmetrically"}], "optical_modes_by_where_symmetry_allows_them": {"Raman": "3Ag + 5Bg + 5Eg", "infrared": "4Au + 4Eu", "neither Raman nor infrared": "3Bu"}, "mean_electronic_permittivity": 4.84}, "ground_state": {"method": "r²SCAN", "program": "dft", "energy_above_hull_meV_per_atom": 21, "magnetic_order": "none"}, "notes_on_the_results": {"notes": ["In the vibration at 843 cm⁻¹, with the largest move of an atom taken as 0.1 Å, the first-order changes of length include +0.10 Å for V–O (1.72 Å long) and −0.07 to −0.05 Å for Lu–O (2.30 to 2.34 Å long, and changing most at 2.34).", "With a least direct gap of only 2.94 eV in r²SCAN, the Raman strengths are rough, and in our test a gap of 1.2 eV gave ZnO the wrong strongest line. They grow fast as a gap narrows, so any error in the gap shows in them, and a laser of 2.33 eV that is near the real gap, or above it, gives other strengths, by resonance.", "A separate calculation of its harmonic spectrum, by frozen waves, found no imaginary mode at its own wavevectors.", "The remaining notes are on the crystal's structure and ground state.", "The crystal lies 21 meV per atom above another structure of this formula, a measured one (COD 9013518) in space group I4_1/amd."]}, "run_times": {"this_property": ["r²SCAN DFPT Γ-point phonons, permittivity and Born charges with their ground state (12 atoms, 128 k-points, further k-points of its own for the field's response): 24 s on 16 vCPUs (AMD EPYC).", "r²SCAN DFPT Raman tensors and χ⁽²⁾ with their ground state (12 atoms, 5×5×5 k-mesh, further k-points of its own for the field's response): 25 s on 16 vCPUs (AMD EPYC).", "Together these used 13 vCPU-minutes."]}}